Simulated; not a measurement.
{"formula": "Ag3In5", "space_group": "P6_3/mcm", "property": "relaxed structure and formation energy", "method": {"name": "r²SCAN", "program": "dft", "known_error": "On alloys and other crystals with few anions or none in our tests, it missed measured formation enthalpies by 0.05 eV per atom and volumes by 1.5% on average. Its competing phases and elements may have used any of our builds. Put on one zero, their energies agreed within 0.13 meV per atom in nine of ten, but about one magnetic run in fifty ended in another state."}, "notes": ["A learned potential took the relaxation's first steps, and DFT finished it. No distortion of lower symmetry was looked for, except any that an order of spins or orbitals brings, so the crystal may be unstable against one.", "The hull is built from a list of measured and predicted phases of these elements, in the same method. Most of those were relaxed by a learned potential and then loosely by DFT, which in a few left the potential's cell as it was.", "In our tests the cohesive energies of 22 transition metals missed by 0.4 eV per atom on average, and a compound carries its elements' errors in proportion.", "The states at the Fermi level are averaged over about 0.1 eV.", "A label such as In1 counts that element's sites, in the structure's order.", "The formation energy is relative to fcc Ag and tetragonal In.", "Our list of phases has no other structure of this formula, so none was compared."], "values": {"formation_energy_eV_per_atom": 0.045, "energy_above_hull_meV_per_atom": 109, "cohesive_energy_eV_per_atom": 2.53, "band_gap_eV": 0.0, "states_at_fermi_level_per_eV_per_atom": 0.3, "unenhanced_sommerfeld_coefficient_mJ_per_K2_per_mol_of_atoms": 0.71, "density_g_per_cm3": 8.24, "volume_Å3_per_atom": 22.61, "magnetic_order": "none", "dimensions_of_bonding": 3, "is_polar": false, "nearest_neighbours_Å": {"In–In": 2.86, "Ag–In": 2.94}, "neighbours": {"Ag": "9 In at 2.94 to 3.29 Å and 2 Ag at 3.19 Å", "In1": "2 In at 2.86 Å and 6 Ag at 2.94 Å", "In2": "5 Ag (1 at 3.02, 2 at 3.09 and 2 at 3.29 Å) and 6 In (2 at 3.39 and 4 at 3.47 Å)"}, "lowest_mixture_of_other_formulas": [{"formula": "AgIn2", "space_group": "Fm-3m", "share_of_atoms": 0.9, "formation_energy_eV_per_atom": -0.066, "structure_is_by_analogy": true}, {"formula": "Ag3In", "space_group": "Pmmn", "share_of_atoms": 0.1, "formation_energy_eV_per_atom": -0.054, "structure_is_by_analogy": true}], "energy_above_that_mixture_meV_per_atom": 109}, "structure": {"cell": {"a": 8.54, "c": 5.728}, "sites": [["Ag", "6g", 0.4175, 0, 0.25], ["In", "4d", "1/3", "2/3", 0], ["In", "6g", 0.771, 0, 0.25]], "relaxed_in": "r²SCAN", "before_relaxation": {"source": "a calculated one from the Alexandria database", "space_group": "P6_3/mcm", "cell": {"a": 8.575, "c": 5.869}, "sites": [["Ag", "6g", 0.4094, 0, 0.25], ["In", "4d", "1/3", "2/3", 0], ["In", "6g", 0.7659, 0, 0.25]]}}, "notes_on_the_results": {"notes": ["The AgIn₂ in the mixture lies 19 meV per atom below a measured form, which is in space group I4/mcm (COD 1509415).", "No lower state came from starting with parallel spins."]}, "run_times": {"relaxation_and_ground_state": ["The learned potential PET-MAD, first guess at the structure, which DFT may not use (16 atoms): 12 s on 4 vCPUs (Intel Xeon).", "r²SCAN single point, 5 runs (16 atoms): from 8 s (96 k-points, light settings) to 27 s (36 k-points, spin-polarised) on 4 vCPUs, summing to 87 s.", "r²SCAN relaxation, 2 runs (16 atoms): 17 s (175 k-points, 6 steps) and 26 s (324 k-points, 4 steps) on 16 vCPUs (Intel Xeon).", "r²SCAN single point with band energies (16 atoms, 175 k-points, bands at 78 k-points): 18 s on 16 vCPUs (Intel Xeon).", "Together these used 23 vCPU-minutes."]}}